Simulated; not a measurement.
{"formula": "HfCoAl4", "space_group": "Pmma", "property": "magnetic ground state among collinear orders", "method": {"name": "r²SCAN", "program": "dft", "known_error": "On metals of V to Ni other than oxides and halides in our tests, it told rightly whether a magnet has a net moment or is an antiferromagnet in 82 of 96, made strong magnets' net moments 14% too large on average, and gave moments to 13 of 22 that have no magnetic order. Its competing phases and elements may have used any of our builds. Put on one zero, their energies agreed within 0.13 meV per atom in nine of ten, but about one magnetic run in fifty ended in another state."}, "notes": ["The moments are spins alone, and a site's is that within a sphere whose radius is about 0.4 of its atom's shortest bond.", "The values with spin–orbit coupling rest on a further run, with no atom moved and the spins started along c. All the others leave it out.", "The polarisation is averaged over about 0.1 eV.", "Moments that are too large can reverse the polarisation's sign, as they do in iron.", "r²SCAN puts the magnetic metals Cr, Fe and Co too low in energy beside many of their compounds, so one that has been made can seem unstable, most of all where that element is among its competing phases.", "In our tests r²SCAN made most magnetic metals' net moments too large, a few by over half. A weak moment can be several times too large, and even a large one may not be real."], "caution": "Some of these results are doubtful; see the notes after them.", "structure": {"cell": {"a": 7.461, "b": 3.848, "c": 6.478}, "sites": [["Hf", "2e", 0.25, 0, 0.3857], ["Co", "2e", 0.25, 0, 0.7973], ["Al", "2a", 0, 0, 0], ["Al", "2f", 0.25, 0.5, 0.0485], ["Al", "4j", 0.0656, 0.5, 0.6849]], "relaxed_in": "r²SCAN", "starting_structure": "a calculated one from the Alexandria database"}, "values": {"magnetic_order": "ferromagnetic", "kind_of_order_is_decided_in_this_method": true, "net_moment_μB_per_formula_unit": 0.51, "magnetisation_T": 0.064, "site_moments_μB": {"Hf": 0.1, "Co": 0.28}, "spin_polarisation_at_fermi_level_percent": 6, "with_spin_orbit": {"sizes_of_spin_moments_μB": {"Co": 0.27}, "net_spin_moment_μB_per_formula_unit": 0.47}, "without_it_on_the_same_k_points": {"sizes_of_spin_moments_μB": {"Co": 0.29}, "net_spin_moment_μB_per_formula_unit": 0.52}, "list_of_orders": [{"order": "parallel spins", "energy_meV_per_magnetic_atom": 0}, {"order": "no moments", "energy_meV_per_magnetic_atom": 1.3}]}, "ground_state": {"method": "r²SCAN", "program": "dft", "energy_above_hull_meV_per_atom": 124}, "notes_on_the_results": {"notes": ["By their coarse meshes of k-points, the list's energies can be several meV off.", "DFT often gives a metal weak moments that the real one lacks, so this one's may not be real.", "This is the lowest state found from 13 collinear starts. The list's distances and energies, per Co, are from rougher runs with fewer k-points, on the structure relaxed from parallel spins. With the full k-points, and relaxed only where that promised a gain, the best other state lies 6.0 meV per Co higher."]}}